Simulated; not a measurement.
{"material": "amorphous Si₀.₆La₀.₄O₁.₃₁N₀.₃₃ on Si", "family": "amorphous insulators on silicon, germanium and other cubic channels", "design": {"channel": "Si", "host": "Si", "guest": "La", "share": 0.4, "nitrogen": 0.2}, "what": "one periodic stack of amorphous Si₀.₆La₀.₄O₁.₃₁N₀.₃₃ and Si(001), with two interfaces", "formula": "La18N18O70Si115", "method": "A stack is periodic, with two abrupt interfaces on Si(001), and has no native oxide, interlayer, hydrogen or fixed charge. The insulator has just enough extra anions to take the electrons of the faces' cut bonds. The insulator was melted and quenched between the faces by the learned potential PET-MAD, with every mass set to 25 u, under restraints that keep the channel whole, its back bonds free of anions, the anions apart and the film unpolarised. Then r²SCAN relaxed it for up to about eight steps at one k-point, with the channel's inner planes held, and lined up the two sides by the potentials at their atoms. The insulator's edges are medians over 6 cells of the glass alone, which PET-MAD quenched and r²SCAN relaxed. They are from PBE0 with 1/ε∞ of exact exchange, in one snapshot of PET-MAD's zero-point and 300 K vibrations. The channel's edges are HSE06's at r²SCAN's lattice, with the valence edge raised as spin–orbit coupling raises r²SCAN's. The code is our DFT code, but for the channel's lattice and spin–orbit shift and the glass's ε∞, which are VASP's.", "check_against_measurements": {"summary": "This method failed its check, against internal photoemission from one group on 12 channels and photoemission from seven groups on silicon. Between channels, a change in the insulator's conduction edge over the channel's valence edge was 0.68 eV off (root mean square), where 0.5 was allowed and predicting no change gives 0.70. A change of insulator was 0.69 eV off for electrons, against 0.64, and 0.87 for holes, against 0.92. Without silica, both were about twice as far off as predicting no change. Against internal photoemission, the conduction edges of insulators other than silica lay 0.5 eV too low on silicon, on average, and 0.5 eV too high on germanium. Barriers for holes were 0.7 eV too high on average, and Al₂O₃'s and HfO₂'s on silicon 0.9 to 2.3 eV too high. Nine of the alloy channels weren't compared, SiGe among them. The channel's gap, which the barrier for electrons subtracts, is unchecked, as are the density, the permittivity and the bonds.", "properties": {}}, "caveats": ["The potential feels no long-range field, and it sets where the ions near the interface end up, and so the interface's dipole. Melting eight pairs again in r²SCAN moved their mean barriers by up to 0.7 eV, and the standard errors leave that out.", "A stack has a gap if r²SCAN gives it over 0.3 eV at its one k-point. The others are averaged in, and the mean is unsound if they are the majority.", "By our own rule, a cell is partly crystallised if its cations' strongest Bragg peak is over half a perfect crystal's. Glassy ones have 0.15 to 0.4 of it, and some lie between.", "The hybrid's gaps of these glasses can miss those of real films by about 2 eV either way. Silica's is 9.9 eV against a measured 8.9 (Afanas'ev and Stesmans, 2000)."], "against_photoemission": "This very pair wasn't compared. In the check's Si₀.₅₇Hf₀.₄₃O₁.₂₆N₀.₄₉ on Si, the insulator's conduction edge over the channel's valence edge is 0.38 eV above one group's measured value, and the barrier for holes is 0.60 eV above one group's measured value. Nitrogen moves the valence edge, and this design may miss by another amount.", "this_stack": {"electron_barrier_ev": 1.144, "hole_barrier_ev": 3.653, "r2scan_gap_at_one_k_point_ev": 1.155}, "mean_of_all_stacks": {"electron_barrier_ev": 2.025, "hole_barrier_ev": 2.772, "percent_with_a_gap": 70.0}, "partly_crystallised": false, "strongest_bragg_peak_of_the_cations": 0.161, "mean_atom_of_the_channel_faces": {"bonds_to_insulator_anions": 2.0, "bonds_to_insulator_cations": 0.0, "bonds_along_the_face": 0.0, "share_with_under_four_bonds": 0.0}, "largest_force_left_ev_angstrom": 0.116, "quench_ps": 13.8, "structure_from_learned_potential": {"lattice_angstrom": [[10.88, 0.0, 0.0], [0.0, 10.88, 0.0], [0.0, 0.0, 31.967]], "sites_fractional": [["Si", 0.0273, 0.0343, 0.4261], ["Si", 0.225, 0.247, 0.4246], ["Si", 0.9592, 0.4592, 0.4255], ["Si", 0.2729, 0.7702, 0.4281], ["Si", 0.4724, 0.9809, 0.4282], ["Si", 0.76, 0.2775, 0.4156], ["Si", 0.5424, 0.5203, 0.4258], ["Si", 0.7548, 0.7316, 0.43], ["Si", 0.1121, 0.372, 0.3801], ["Si", 0.3746, 0.1317, 0.3857], ["Si", 0.1272, 0.8778, 0.3863], ["Si", 0.3826, 0.6254, 0.3876], ["Si", 0.6273, 0.3886, 0.375], ["Si", 0.8799, 0.1287, 0.3818], ["Si", 0.629, 0.8733, 0.3891], ["Si", 0.8806, 0.6233, 0.3839], ["Si", 0.9987, 0.2474, 0.3371], ["Si", 0.2515, 0.0029, 0.3419], ["Si", 0.0038, 0.7524, 0.3422], ["Si", 0.2506, 0.5019, 0.343], ["Si", 0.4987, 0.2508, 0.3402], ["Si", 0.7493, 0.9983, 0.3428], ["Si", 0.5034, 0.7513, 0.3428], ["Si", 0.7584, 0.5096, 0.3375], ["Si", 0.125, 0.125, 0.2978], ["Si", 0.375, 0.375, 0.2978], ["Si", 0.125, 0.625, 0.2978], ["Si", 0.375, 0.875, 0.2978], ["Si", 0.625, 0.125, 0.2978], ["Si", 0.875, 0.375, 0.2978], ["Si", 0.625, 0.625, 0.2978], ["Si", 0.875, 0.875, 0.2978], ["Si", 0.0, 0.0, 0.2553], ["Si", 0.25, 0.25, 0.2553], ["Si", 0.0, 0.5, 0.2553], ["Si", 0.25, 0.75, 0.2553], ["Si", 0.5, 0.0, 0.2553], ["Si", 0.75, 0.25, 0.2553], ["Si", 0.5, 0.5, 0.2553], ["Si", 0.75, 0.75, 0.2553], ["Si", 0.125, 0.375, 0.2127], ["Si", 0.375, 0.125, 0.2127], ["Si", 0.125, 0.875, 0.2127], ["Si", 0.375, 0.625, 0.2127], ["Si", 0.625, 0.375, 0.2127], ["Si", 0.875, 0.125, 0.2127], ["Si", 0.625, 0.875, 0.2127], ["Si", 0.875, 0.625, 0.2127], ["Si", 0.0, 0.25, 0.1702], ["Si", 0.25, 0.0, 0.1702], ["Si", 0.0, 0.75, 0.1702], ["Si", 0.25, 0.5, 0.1702], ["Si", 0.5, 0.25, 0.1702], ["Si", 0.75, 0.0, 0.1702], ["Si", 0.5, 0.75, 0.1702], ["Si", 0.75, 0.5, 0.1702], ["Si", 0.125, 0.125, 0.1276], ["Si", 0.375, 0.375, 0.1276], ["Si", 0.125, 0.625, 0.1276], ["Si", 0.375, 0.875, 0.1276], ["Si", 0.625, 0.125, 0.1276], ["Si", 0.875, 0.375, 0.1276], ["Si", 0.625, 0.625, 0.1276], ["Si", 0.875, 0.875, 0.1276], ["Si", 0.9979, 0.0045, 0.085], ["Si", 0.2512, 0.2467, 0.0824], ["Si", 0.0011, 0.5009, 0.0834], ["Si", 0.2476, 0.7514, 0.0874], ["Si", 0.5029, 0.9929, 0.0859], ["Si", 0.7515, 0.2511, 0.0841], ["Si", 0.5042, 0.4947, 0.0857], ["Si", 0.7492, 0.7495, 0.0827], ["Si", 0.1329, 0.3817, 0.0394], ["Si", 0.374, 0.1049, 0.0424], ["Si", 0.1224, 0.8752, 0.0452], ["Si", 0.3736, 0.6215, 0.0485], ["Si", 0.6203, 0.3692, 0.0404], ["Si", 0.8802, 0.1307, 0.0405], ["Si", 0.6264, 0.8772, 0.0395], ["Si", 0.8705, 0.6221, 0.0389], ["Si", 0.9894, 0.2825, 0.9971], ["Si", 0.2695, 0.9574, 0.9983], ["Si", 0.0159, 0.7396, 0.001], ["Si", 0.2392, 0.5352, 0.9989], ["Si", 0.5145, 0.2089, 0.0018], ["Si", 0.7319, 0.0282, 0.9978], ["Si", 0.4797, 0.7513, 0.0047], ["Si", 0.7722, 0.4684, 0.9976], ["O", 0.0363, 0.417, 0.892], ["Si", 0.1889, 0.653, 0.5168], ["O", 0.4987, 0.7653, 0.5784], ["O", 0.8199, 0.9672, 0.9633], ["O", 0.2987, 0.1359, 0.5349], ["O", 0.4826, 0.2085, 0.8879], ["O", 0.191, 0.8017, 0.7979], ["O", 0.0805, 0.6314, 0.8476], ["Si", 0.0443, 0.4835, 0.8459], ["O", 0.715, 0.3593, 0.6541], ["O", 0.3736, 0.2949, 0.8217], ["N", 0.8372, 0.3798, 0.4461], ["Si", 0.1749, 0.1569, 0.7118], ["N", 0.7958, 0.6355, 0.543], ["Si", 0.341, 0.4613, 0.6497], ["O", 0.5083, 0.4204, 0.9255], ["O", 0.9107, 0.4781, 0.8212], ["Si", 0.5755, 0.2974, 0.6477], ["O", 0.2399, 0.8055, 0.6634], ["Si", 0.8012, 0.6944, 0.6734], ["La", 0.7098, 0.4729, 0.5079], ["O", 0.5821, 0.0207, 0.5676], ["O", 0.4437, 0.479, 0.7614], ["Si", 0.0945, 0.3241, 0.6406], ["N", 0.0513, 0.1261, 0.7438], ["Si", 0.9017, 0.18, 0.7423], ["N", 0.2507, 0.3356, 0.4668], ["La", 0.7599, 0.0811, 0.8233], ["Si", 0.5732, 0.5544, 0.9353], ["Si", 0.1153, 0.2928, 0.907], ["O", 0.6117, 0.6486, 0.7369], ["Si", 0.8596, 0.9302, 0.4941], ["Si", 0.6375, 0.1242, 0.4834], ["O", 0.275, 0.5307, 0.6907], ["O", 0.3681, 0.8405, 0.9843], ["La", 0.1537, 0.1779, 0.8089], ["O", 0.7453, 0.0235, 0.4898], ["O", 0.7367, 0.3154, 0.8528], ["O", 0.5301, 0.6537, 0.8106], ["O", 0.4881, 0.532, 0.5464], ["O", 0.5769, 0.616, 0.889], ["Si", 0.1324, 0.4027, 0.4928], ["O", 0.2083, 0.5049, 0.5222], ["N", 0.8651, 0.2487, 0.7878], ["O", 0.5197, 0.439, 0.4675], ["O", 0.8241, 0.0925, 0.8875], ["N", 0.2708, 0.3326, 0.8976], ["La", 0.1074, 0.6277, 0.6462], ["O", 0.9145, 0.7349, 0.6445], ["N", 0.163, 0.4134, 0.82], ["La", 0.4627, 0.7118, 0.6797], ["N", 0.9779, 0.4274, 0.6451], ["O", 0.2524, 0.9689, 0.5997], ["Si", 0.6408, 0.1593, 0.5686], ["La", 0.4773, 0.2783, 0.743], ["O", 0.2191, 0.7099, 0.4711], ["O", 0.3389, 0.0597, 0.8334], ["Si", 0.5707, 0.0111, 0.6694], ["O", 0.2885, 0.5465, 0.9514], ["O", 0.8756, 0.2822, 0.7029], ["O", 0.053, 0.2002, 0.6152], ["Si", 0.7298, 0.9255, 0.7357], ["O", 0.9793, 0.0046, 0.4746], ["La", 0.866, 0.1092, 0.6455], ["O", 0.0692, 0.6672, 0.7228], ["La", 0.7413, 0.259, 0.9226], ["N", 0.8134, 0.0534, 0.7298], ["O", 0.6711, 0.702, 0.6507], ["O", 0.4374, 0.9544, 0.6545], ["O", 0.5223, 0.6614, 0.9655], ["O", 0.1459, 0.2816, 0.6865], ["O", 0.0942, 0.8599, 0.8729], ["La", 0.7103, 0.809, 0.5851], ["O", 0.8229, 0.5516, 0.6947], ["O", 0.6563, 0.1914, 0.4393], ["O", 0.5585, 0.2525, 0.5998], ["La", 0.4249, 0.8662, 0.7964], ["Si", 0.8499, 0.4107, 0.6737], ["La", 0.2353, 0.5836, 0.7589], ["Si", 0.4663, 0.6387, 0.8566], ["O", 0.551, 0.1376, 0.8082], ["N", 0.2054, 0.0296, 0.685], ["O", 0.1365, 0.1296, 0.4396], ["O", 0.4048, 0.2501, 0.967], ["O", 0.652, 0.6203, 0.4455], ["N", 0.3749, 0.5874, 0.6212], ["Si", 0.7942, 0.3728, 0.8107], ["Si", 0.293, 0.3992, 0.8488], ["O", 0.0434, 0.497, 0.4665], ["O", 0.3705, 0.8777, 0.4456], ["O", 0.082, 0.1783, 0.8769], ["N", 0.8905, 0.8814, 0.5431], ["O", 0.6922, 0.9736, 0.644], ["Si", 0.2775, 0.9462, 0.6486], ["Si", 0.4108, 0.3057, 0.921], ["O", 0.2942, 0.7057, 0.5489], ["O", 0.8036, 0.8001, 0.7137], ["O", 0.9549, 0.8018, 0.8035], ["O", 0.5873, 0.9427, 0.7156], ["La", 0.2207, 0.7466, 0.9265], ["N", 0.6315, 0.1347, 0.9773], ["Si", 0.4195, 0.6372, 0.5736], ["O", 0.0717, 0.2433, 0.9532], ["La", 0.0986, 0.1214, 0.5457], ["O", 0.7798, 0.1581, 0.587], ["O", 0.6995, 0.8821, 0.7834], ["O", 0.7076, 0.5154, 0.9519], ["La", 0.3945, 0.9482, 0.5446], ["O", 0.0131, 0.7883, 0.9528], ["O", 0.1305, 0.6409, 0.9954], ["La", 0.9931, 0.9971, 0.9251], ["Si", 0.5701, 0.552, 0.7722], ["O", 0.2195, 0.3987, 0.6237], ["O", 0.5757, 0.1633, 0.6767], ["O", 0.0597, 0.309, 0.5228], ["La", 0.0994, 0.8728, 0.7285], ["O", 0.5128, 0.0379, 0.475], ["N", 0.8685, 0.361, 0.9778], ["O", 0.2878, 0.1905, 0.7451], ["O", 0.3893, 0.7625, 0.8638], ["La", 0.4035, 0.3372, 0.5209], ["Si", 0.0773, 0.7799, 0.8312], ["Si", 0.9013, 0.7297, 0.5231], ["O", 0.3582, 0.759, 0.7429], ["N", 0.4572, 0.3724, 0.6685], ["La", 0.8235, 0.6569, 0.7722], ["O", 0.3711, 0.5242, 0.8527], ["N", 0.6204, 0.2285, 0.5216], ["Si", 0.44, 0.1666, 0.8405], ["N", 0.6928, 0.4641, 0.7842], ["O", 0.0493, 0.6908, 0.5287], ["O", 0.2048, 0.9724, 0.9529], ["N", 0.845, 0.7864, 0.4708]]}, "structure_after_r2scan": {"lattice_angstrom": [[10.88, 0.0, 0.0], [0.0, 10.88, 0.0], [0.0, 0.0, 31.967]], "sites_fractional": [["Si", 0.0276, 0.0321, 0.4258], ["Si", 0.2229, 0.2444, 0.424], ["Si", 0.9586, 0.4605, 0.4249], ["Si", 0.2736, 0.7698, 0.4279], ["Si", 0.4721, 0.9799, 0.4274], ["Si", 0.7603, 0.2784, 0.4156], ["Si", 0.5435, 0.52, 0.425], ["Si", 0.7523, 0.7314, 0.4295], ["Si", 0.1107, 0.3711, 0.38], ["Si", 0.3748, 0.132, 0.3858], ["Si", 0.1272, 0.8763, 0.3863], ["Si", 0.3817, 0.6241, 0.3877], ["Si", 0.628, 0.388, 0.3746], ["Si", 0.8797, 0.1283, 0.3824], ["Si", 0.6285, 0.8737, 0.3887], ["Si", 0.8805, 0.6242, 0.384], ["Si", 0.9978, 0.2465, 0.337], ["Si", 0.2514, 0.0029, 0.3418], ["Si", 0.0033, 0.752, 0.3417], ["Si", 0.2498, 0.5009, 0.3427], ["Si", 0.4987, 0.2508, 0.3399], ["Si", 0.7497, 0.9988, 0.3425], ["Si", 0.5028, 0.7505, 0.3425], ["Si", 0.7588, 0.5097, 0.3372], ["Si", 0.125, 0.125, 0.2978], ["Si", 0.375, 0.375, 0.2978], ["Si", 0.125, 0.625, 0.2978], ["Si", 0.375, 0.875, 0.2978], ["Si", 0.625, 0.125, 0.2978], ["Si", 0.875, 0.375, 0.2978], ["Si", 0.625, 0.625, 0.2978], ["Si", 0.875, 0.875, 0.2978], ["Si", 0.0, 0.0, 0.2553], ["Si", 0.25, 0.25, 0.2553], ["Si", 0.0, 0.5, 0.2553], ["Si", 0.25, 0.75, 0.2553], ["Si", 0.5, 0.0, 0.2553], ["Si", 0.75, 0.25, 0.2553], ["Si", 0.5, 0.5, 0.2553], ["Si", 0.75, 0.75, 0.2553], ["Si", 0.125, 0.375, 0.2127], ["Si", 0.375, 0.125, 0.2127], ["Si", 0.125, 0.875, 0.2127], ["Si", 0.375, 0.625, 0.2127], ["Si", 0.625, 0.375, 0.2127], ["Si", 0.875, 0.125, 0.2127], ["Si", 0.625, 0.875, 0.2127], ["Si", 0.875, 0.625, 0.2127], ["Si", 0.0, 0.25, 0.1702], ["Si", 0.25, 0.0, 0.1702], ["Si", 0.0, 0.75, 0.1702], ["Si", 0.25, 0.5, 0.1702], ["Si", 0.5, 0.25, 0.1702], ["Si", 0.75, 0.0, 0.1702], ["Si", 0.5, 0.75, 0.1702], ["Si", 0.75, 0.5, 0.1702], ["Si", 0.125, 0.125, 0.1276], ["Si", 0.375, 0.375, 0.1276], ["Si", 0.125, 0.625, 0.1276], ["Si", 0.375, 0.875, 0.1276], ["Si", 0.625, 0.125, 0.1276], ["Si", 0.875, 0.375, 0.1276], ["Si", 0.625, 0.625, 0.1276], ["Si", 0.875, 0.875, 0.1276], ["Si", 0.9966, 0.0059, 0.085], ["Si", 0.2504, 0.2474, 0.0828], ["Si", 0.0008, 0.502, 0.0834], ["Si", 0.2466, 0.7518, 0.0877], ["Si", 0.5017, 0.9931, 0.086], ["Si", 0.7498, 0.2529, 0.0839], ["Si", 0.5035, 0.4951, 0.0858], ["Si", 0.7481, 0.7504, 0.0833], ["Si", 0.1323, 0.3817, 0.0393], ["Si", 0.3711, 0.1054, 0.043], ["Si", 0.1203, 0.8756, 0.0456], ["Si", 0.3725, 0.6218, 0.0488], ["Si", 0.6165, 0.37, 0.0396], ["Si", 0.8783, 0.1316, 0.0403], ["Si", 0.6254, 0.8774, 0.0397], ["Si", 0.8681, 0.6232, 0.0392], ["Si", 0.9853, 0.2845, 0.998], ["Si", 0.2677, 0.9571, 0.9993], ["Si", 0.0143, 0.7394, 0.0019], ["Si", 0.2383, 0.5373, 0.9994], ["Si", 0.5109, 0.209, 0.0021], ["Si", 0.7291, 0.0288, 0.9986], ["Si", 0.4776, 0.7523, 0.0056], ["Si", 0.7686, 0.4705, 0.9981], ["O", 0.0287, 0.4219, 0.8924], ["Si", 0.1896, 0.6527, 0.5169], ["O", 0.5002, 0.7593, 0.5801], ["O", 0.8172, 0.9666, 0.9641], ["O", 0.2996, 0.1319, 0.533], ["O", 0.4733, 0.2104, 0.8883], ["O", 0.1759, 0.8072, 0.7957], ["O", 0.0691, 0.6336, 0.8457], ["Si", 0.0351, 0.485, 0.8455], ["O", 0.7183, 0.3513, 0.654], ["O", 0.3606, 0.2903, 0.8215], ["N", 0.8372, 0.3814, 0.4459], ["Si", 0.1686, 0.1364, 0.7122], ["N", 0.7983, 0.6336, 0.5444], ["Si", 0.3416, 0.4546, 0.6504], ["O", 0.5025, 0.4215, 0.9259], ["O", 0.8981, 0.4776, 0.8228], ["Si", 0.5769, 0.2913, 0.6495], ["O", 0.2579, 0.7928, 0.657], ["Si", 0.8009, 0.6888, 0.6788], ["La", 0.7137, 0.4719, 0.5082], ["O", 0.5834, 0.0131, 0.5666], ["O", 0.431, 0.4704, 0.7623], ["Si", 0.0965, 0.3163, 0.642], ["N", 0.0456, 0.1201, 0.7455], ["Si", 0.8969, 0.1737, 0.7444], ["N", 0.2481, 0.3344, 0.4661], ["La", 0.7498, 0.0829, 0.8268], ["Si", 0.5681, 0.5548, 0.9361], ["Si", 0.1072, 0.2969, 0.9074], ["O", 0.6048, 0.6348, 0.7362], ["Si", 0.8582, 0.9285, 0.4938], ["Si", 0.6366, 0.1231, 0.4829], ["O", 0.275, 0.525, 0.691], ["O", 0.3666, 0.8414, 0.9847], ["La", 0.1429, 0.1743, 0.8103], ["O", 0.7473, 0.0254, 0.489], ["O", 0.7289, 0.3096, 0.8535], ["O", 0.5385, 0.6429, 0.8108], ["O", 0.4856, 0.529, 0.5458], ["O", 0.5724, 0.6154, 0.8895], ["Si", 0.1317, 0.404, 0.492], ["O", 0.2082, 0.5045, 0.5217], ["N", 0.861, 0.243, 0.7897], ["O", 0.5228, 0.4372, 0.4665], ["O", 0.8183, 0.0921, 0.8896], ["N", 0.2628, 0.3354, 0.8979], ["La", 0.1116, 0.6264, 0.6474], ["O", 0.9179, 0.7403, 0.6532], ["N", 0.1538, 0.4145, 0.8201], ["La", 0.4611, 0.7081, 0.6791], ["N", 0.9807, 0.4191, 0.6488], ["O", 0.2524, 0.9737, 0.6], ["Si", 0.6387, 0.1528, 0.568], ["La", 0.4634, 0.27, 0.7431], ["O", 0.2224, 0.7114, 0.4718], ["O", 0.3243, 0.0591, 0.8372], ["Si", 0.5689, 0.0111, 0.6709], ["O", 0.2867, 0.5504, 0.9514], ["O", 0.8695, 0.2762, 0.7057], ["O", 0.0522, 0.1979, 0.6143], ["Si", 0.7232, 0.9198, 0.7391], ["O", 0.9801, 0.9992, 0.4742], ["La", 0.861, 0.1205, 0.6436], ["O", 0.0769, 0.6724, 0.7198], ["La", 0.7359, 0.261, 0.9249], ["N", 0.8184, 0.0387, 0.7336], ["O", 0.6751, 0.7041, 0.6536], ["O", 0.4315, 0.964, 0.6576], ["O", 0.5197, 0.6636, 0.9658], ["O", 0.1505, 0.2637, 0.6866], ["O", 0.086, 0.8609, 0.8726], ["La", 0.7112, 0.8072, 0.5864], ["O", 0.8203, 0.5448, 0.6963], ["O", 0.6558, 0.1941, 0.4397], ["O", 0.5608, 0.2381, 0.6026], ["La", 0.4052, 0.8731, 0.7972], ["Si", 0.8502, 0.4059, 0.6761], ["La", 0.2287, 0.5922, 0.7592], ["Si", 0.4649, 0.6338, 0.8554], ["O", 0.5366, 0.1293, 0.8094], ["N", 0.1791, 0.006, 0.6848], ["O", 0.1358, 0.1276, 0.4402], ["O", 0.4008, 0.2509, 0.9673], ["O", 0.65, 0.6216, 0.445], ["N", 0.3781, 0.578, 0.6215], ["Si", 0.7866, 0.3673, 0.8111], ["Si", 0.2841, 0.3988, 0.8484], ["O", 0.0429, 0.4986, 0.466], ["O", 0.3707, 0.8774, 0.4453], ["O", 0.0712, 0.1834, 0.8771], ["N", 0.8895, 0.8797, 0.5429], ["O", 0.6884, 0.9774, 0.644], ["Si", 0.2724, 0.9398, 0.6486], ["Si", 0.4032, 0.3082, 0.9216], ["O", 0.2941, 0.7027, 0.5501], ["O", 0.798, 0.7894, 0.7213], ["O", 0.9415, 0.8067, 0.8042], ["O", 0.5871, 0.9371, 0.7161], ["La", 0.2169, 0.7486, 0.9274], ["N", 0.6269, 0.1332, 0.9775], ["Si", 0.4192, 0.6324, 0.5742], ["O", 0.0647, 0.2444, 0.9532], ["La", 0.0992, 0.1225, 0.5431], ["O", 0.7813, 0.1535, 0.5836], ["O", 0.6855, 0.8799, 0.7868], ["O", 0.7032, 0.5148, 0.952], ["La", 0.393, 0.9453, 0.5447], ["O", 0.0104, 0.7886, 0.9535], ["O", 0.1289, 0.6419, 0.995], ["La", 0.9892, 0.9975, 0.9269], ["Si", 0.5601, 0.538, 0.7711], ["O", 0.22, 0.391, 0.625], ["O", 0.5793, 0.1616, 0.6809], ["O", 0.0581, 0.3118, 0.5224], ["La", 0.0373, 0.8746, 0.7292], ["O", 0.5139, 0.0351, 0.4743], ["N", 0.8664, 0.3649, 0.9783], ["O", 0.286, 0.16, 0.7447], ["O", 0.3853, 0.7569, 0.8611], ["La", 0.4037, 0.3365, 0.5184], ["Si", 0.0677, 0.7828, 0.8306], ["Si", 0.9013, 0.7291, 0.5232], ["O", 0.3673, 0.7487, 0.7457], ["N", 0.4568, 0.3648, 0.6697], ["La", 0.7805, 0.6689, 0.7873], ["O", 0.3697, 0.5194, 0.8515], ["N", 0.6154, 0.2251, 0.5219], ["Si", 0.4276, 0.1646, 0.8418], ["N", 0.6825, 0.4511, 0.7838], ["O", 0.0504, 0.6919, 0.5287], ["O", 0.2025, 0.9727, 0.9537], ["N", 0.8396, 0.7845, 0.4714]]}, "definitions": "The barrier for holes is the channel's valence edge less the insulator's, and that for electrons is the insulator's conduction edge less the channel's. By our own rule, the glass's valence edge passes over one filled level for every 20 anions, which in oxides usually puts it 0.2 to 0.7 eV under the highest, and with nitrogen can put it further. Its conduction edge passes over up to as many empty levels that are spread over fewer than ten atoms.", "run_times": ["r²SCAN and HSE06 on the channel's crystal in our DFT code (8 atoms): 26 s on 16 vCPUs (Intel Xeon).", "melt, quench and vibrations of the glass with PET-MAD, 6 runs (106 atoms): 914 to 2,128 s each on 4 vCPUs (AMD EPYC, Intel Xeon).", "r²SCAN relaxation of the glass in our DFT code, 6 runs (106 atoms): 327 to 614 s each on 16 vCPUs (AMD EPYC, Intel Xeon).", "levels of the glass in our DFT code, once with HSE06 and twice with dielectric-dependent PBE0, 6 runs (106 atoms): 244 to 851 s each on 16 vCPUs (AMD EPYC, Intel Xeon).", "melt and quench of the insulator on the channel with PET-MAD, 10 runs (221 atoms): 563 to 2,704 s each on 16 vCPUs (AMD EPYC, Intel Xeon).", "r²SCAN relaxation of the stack in our DFT code, 10 runs (221 atoms): 109 to 311 s each on 16 vCPUs (AMD EPYC, Intel Xeon)."]}